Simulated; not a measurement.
{"material": "Na₀.₅Ag₀.₅SbO₃/LaAlO₃ on LaAlO₃(001)", "family": "junctions of perovskite oxides", "design": {"substrate": "LaAlO3", "face": "001", "first": "Na0.5Ag0.5SbO3", "second": "LaAlO3"}, "junction": "Na₀.₅Ag₀.₅SbO₃/LaAlO₃ on LaAlO₃(001)", "structure": "perovskite", "substrate": "LaAlO₃", "face": "(001)", "method": {"program": "dft", "version": "0.2.0 for most permittivities and relaxations of superlattices", "settings": "PAW at 520 eV. Each layer is relaxed in r²SCAN as a strained bulk crystal. Its band edges are those of a dielectric-dependent hybrid, which is PBE0 with its share of exact exchange set once to the inverse of the layer's electronic permittivity in r²SCAN. r²SCAN adds the shifts from a finer k-mesh and from spin–orbit coupling. The potentials at the atoms of an r²SCAN superlattice line up the two layers, whose middles are held while the interfaces relax, and the barriers are the mean of its two interfaces'."}, "check_against_measurements": {"summary": "The barrier for holes was compared with five measured junctions (Schafranek et al., 2011; Treske et al., 2015; Baniecki et al., 2017; Kim et al., 2019; Hoffmann et al., 2026), which are too few for a verdict. Two of the five are photoemission values that their authors think 0.3 and 0.4 eV too small, and two more junctions were left out since laboratories disagree. Its mean error was 0.58 eV in a value, more than the measured values' mean size of 0.34 eV, and 0.43 eV in a change between two junctions, which beats predicting no change (0.73 eV) only through one of the five. Two barriers calculated as 1.1 eV were measured as 0.16 and 0.30 eV, and one calculated as −0.54 eV as 0.15 eV. HSE06, which hadn't been chosen beforehand, did better on the same five, with 0.37 eV in a value and 0.16 eV in a change. The barrier for electrons did worse than predicting no change, with a mean error of 1.2 eV on six junctions, whose values were derived from valence offsets and gaps, or from tunnelling fits that their authors call underestimates (Kim et al., 2017 and 2019; Cho et al., 2021). Alloys and the gaps are unchecked.", "properties": {"barrier for holes": {"bar": "missed, with too few cases, an error in a change of 0.43 eV, against a bar of 0.35 and 0.73 for predicting no change, and an error in a value of 0.58 eV, against a bar of 0.17", "least_change_taken_as_resolved": "0.75 eV"}}, "failed": {"barrier for electrons": "an error in a change of 0.83 eV, against a bar of 0.13 and 0.27 for predicting no change"}}, "warnings": "An alloy is one small ordered cell, the interfaces are undoped, and the atoms don't vibrate. Whether a layer could be grown, or would relax its strain, separate or take another structure, is untested. Each bulk layer keeps a centre of inversion, so a ferroelectric is calculated unpolarised. The superlattice's free planes can polarise. In five junctions with a titanate, barring their moves in the plane changed the r²SCAN line-up by up to 0.05 eV. Relaxed in the DFT code's r²SCAN, eleven alloys' lattice constants lay from 0.1% below to 0.8% above the interpolated ones, so an alloy's strains can be out by that much. Two B cations in equal amounts are in rock-salt order, whose gap may be far from a random alloy's. The layers share an AO plane at one interface and a BO₂ plane at the other, and the barriers are the mean of the two. Those planes leave no charge even where the cations' valences differ, so any electron gas is left out.", "definitions": "The barrier for electrons is the second layer's conduction edge less the first's, and that for holes is the first's valence edge less the second's. Of the four methods, the last is the result, and the only one that the check against measurements speaks of. The substrate only sets the lattice in the plane. Strain is positive under tension, against a lattice that in an alloy is interpolated linearly between calculated ones.", "barriers_from_the_first_layer_into_the_second_eV": {"r²SCAN": {"electrons": 3.089, "holes": 0.718}, "HSE06": {"electrons": 3.175, "holes": 0.567}, "dielectric-dependent hybrid": {"electrons": 3.225, "holes": 0.671}, "that hybrid with spin–orbit coupling": {"electrons": 3.224, "holes": 0.711}}, "calculated_alignment": "straddling (type I)", "layers": [{"material": "Na₀.₅Ag₀.₅SbO₃", "is_an_ordered_model_of_an_alloy": true, "strains_along_the_cell_vectors_in_the_plane_percent": [-2.03, -2.03], "principal_strains_in_the_plane_percent": [-2.03, -2.03], "strain_along_the_growth_percent": 1.47, "mean_bonds_A": {"Sb–O": 1.975}, "mean_B_O_B_angles_degrees": {"in the plane": 150.8, "across the plane": 156.7}, "electronic_permittivity_r2scan": 4.68, "share_of_exact_exchange": 0.213, "orbitals_of_the_edges_r2scan": {"valence": {"O 2s": 0.006, "O 2p": 0.401, "Ag 4d": 0.59}, "conduction": {"O 2s": 0.214, "O 2p": 0.354, "Sb 5s": 0.327, "Na 3s": 0.044, "Ag 5s": 0.054, "Ag 4d": 0.005}}, "gap_eV": {"r²SCAN": 0.431, "HSE06": 1.394, "dielectric-dependent hybrid": 1.782, "that hybrid with spin–orbit coupling": 1.745}, "structure_before_relaxing_A": {"symbols": ["O", "O", "O", "O", "O", "O", "O", "O", "O", "O", "O", "O", "Sb", "Sb", "Sb", "Sb", "Na", "Ag", "Na", "Ag"], "cell": [[5.363, 0.0, 0.0], [0.0, 5.363, 0.0], [0.0, 0.0, 7.836737]], "positions": [[1.206675, 1.474825, -0.195929], [3.888175, 1.206675, 0.195929], [1.474825, 4.156325, -0.195929], [4.156325, 3.888175, 0.195929], [0.268136, 0.0, 1.959184], [2.413364, 2.6815, 1.959184], [1.206675, 1.474825, 4.114297], [3.888175, 1.206675, 3.72244], [1.474825, 4.156325, 4.114297], [4.156325, 3.888175, 3.72244], [-0.268136, 0.0, 5.877553], [2.949636, 2.6815, 5.877553], [0.0, 0.0, 0.0], [2.6815, 2.6815, 0.0], [0.0, 0.0, 3.918368], [2.6815, 2.6815, 3.918368], [2.6815, 0.0, 1.959184], [0.0, 2.6815, 1.959184], [2.6815, 0.0, 5.877553], [0.0, 2.6815, 5.877553]]}, "structure_after_relaxing_A": {"symbols": ["O", "O", "O", "O", "O", "O", "O", "O", "O", "O", "O", "O", "Sb", "Sb", "Sb", "Sb", "Na", "Ag", "Na", "Ag"], "cell": [[5.363, 0.0, 0.0], [0.0, 5.363, 0.0], [0.0, 0.0, 7.854499]], "positions": [[1.099922, 1.577782, 7.489562], [3.716019, 1.040923, 0.239937], [1.646981, 4.322077, 7.614562], [4.263078, 3.785218, 0.364937], [0.404504, 0.141575, 1.963625], [2.302425, 2.722121, 1.963625], [1.099922, 1.577782, 4.292186], [3.716019, 1.040923, 3.687312], [1.646981, 4.322077, 4.167186], [4.263078, 3.785218, 3.562312], [4.958496, -0.141575, 5.890874], [3.060575, 2.640879, 5.890874], [-0.0, -0.0, -0.0], [2.6815, 2.6815, -0.0], [-0.0, -0.0, 3.927249], [2.6815, 2.6815, 3.927249], [2.711306, -0.17138, 1.963625], [0.003077, 2.550003, 1.963625], [2.651694, 0.17138, 5.890874], [-0.003077, 2.812997, 5.890874]]}}, {"material": "LaAlO₃", "is_an_ordered_model_of_an_alloy": false, "strains_along_the_cell_vectors_in_the_plane_percent": [0.0, 0.0], "principal_strains_in_the_plane_percent": [-0.0, -0.0], "strain_along_the_growth_percent": -0.12, "mean_bonds_A": {"Al–O": 1.902}, "mean_B_O_B_angles_degrees": {"in the plane": 171.7, "across the plane": 168.6}, "electronic_permittivity_r2scan": 4.4, "share_of_exact_exchange": 0.227, "orbitals_of_the_edges_r2scan": {"valence": {"O 2p": 0.941, "La 5d": 0.051}, "conduction": {"O 2s": 0.064, "O 2p": 0.017, "La 5d": 0.891, "La 4f": 0.027}}, "gap_eV": {"r²SCAN": 4.238, "HSE06": 5.136, "dielectric-dependent hybrid": 5.679, "that hybrid with spin–orbit coupling": 5.68}, "structure_before_relaxing_A": {"symbols": ["O", "O", "O", "O", "O", "O", "O", "O", "O", "O", "O", "O", "Al", "Al", "Al", "Al", "La", "La", "La", "La"], "cell": [[5.363, 0.0, 0.0], [0.0, 5.363, 0.0], [0.0, 0.0, 7.584]], "positions": [[1.206675, 1.474825, -0.189611], [3.888175, 1.206675, 0.189611], [1.474825, 4.156325, -0.189611], [4.156325, 3.888175, 0.189611], [0.268135, 0.0, 1.896], [2.413365, 2.6815, 1.896], [1.206675, 1.474825, 3.981611], [3.888175, 1.206675, 3.602389], [1.474825, 4.156325, 3.981611], [4.156325, 3.888175, 3.602389], [-0.268135, 0.0, 5.688], [2.949635, 2.6815, 5.688], [0.0, 0.0, 0.0], [2.6815, 2.6815, 0.0], [0.0, 0.0, 3.792], [2.6815, 2.6815, 3.792], [2.6815, 0.0, 1.896], [0.0, 2.6815, 1.896], [2.6815, 0.0, 5.688], [0.0, 2.6815, 5.688]]}, "structure_after_relaxing_A": {"symbols": ["O", "O", "O", "O", "O", "O", "O", "O", "O", "O", "O", "O", "Al", "Al", "Al", "Al", "La", "La", "La", "La"], "cell": [[5.363, 0.0, 0.0], [0.0, 5.363, 0.0], [0.0, 0.0, 7.57505]], "positions": [[1.338779, 1.342792, 7.438268], [4.020279, 1.338708, 0.136782], [1.342721, 4.024292, 7.438268], [4.024221, 4.020208, 0.136782], [0.189403, 0.000193, 1.893763], [2.492097, 2.681693, 1.893763], [1.338779, 1.342792, 3.924307], [4.020279, 1.338708, 3.650743], [1.342721, 4.024292, 3.924307], [4.024221, 4.020208, 3.650743], [5.173597, -0.000193, 5.681288], [2.870903, 2.681307, 5.681288], [0.0, -0.0, 0.0], [2.6815, 2.6815, 0.0], [0.0, -0.0, 3.787525], [2.6815, 2.6815, 3.787525], [2.685952, -0.001027, 1.893763], [-0.004452, 2.680473, 1.893763], [2.677048, 0.001027, 5.681288], [0.004452, 2.682527, 5.681288]]}}], "superlattice": {"thicknesses_A": {"LaAlO₃": 20.8, "Na₀.₅Ag₀.₅SbO₃": 25.5}, "atoms_held": [1, 3, 6, 8, 11, 14, 17, 20, 23, 26, 29, 31, 34, 36, 39, 42, 45, 48, 51, 53, 56, 59, 63, 66, 70, 73, 76, 79, 82, 85, 89, 92, 95, 98, 102, 105, 108, 111, 115, 118], "structure_before_relaxing_A": {"symbols": ["O", "O", "O", "O", "O", "O", "O", "O", "O", "O", "O", "O", "O", "O", "O", "O", "O", "O", "O", "O", "O", "O", "O", "O", "O", "O", "O", "O", "O", "O", "O", "O", "O", "Al", "Al", "Al", "Al", "Al", "Al", "Al", "Al", "Al", "Al", "Al", "La", "La", "La", "La", "La", "La", "La", "La", "La", "La", "La", "O", "O", "O", "O", "O", "O", "O", "O", "O", "O", "O", "O", "O", "O", "O", "O", "O", "O", "O", "O", "O", "O", "O", "O", "O", "O", "O", "O", "O", "O", "O", "O", "O", "O", "O", "O", "O", "O", "O", "Sb", "Sb", "Sb", "Sb", "Sb", "Sb", "Sb", "Sb", "Sb", "Sb", "Sb", "Sb", "Sb", "Na", "Na", "Na", "Ag", "Ag", "Ag", "Na", "Na", "Na", "Na", "Ag", "Ag", "Ag"], "cell": [[5.363, 0.0, 0.0], [0.0, 5.363, 0.0], [0.0, 0.0, 46.358509]], "positions": [[1.338779, 1.342792, 46.221727], [1.338779, 1.342792, 7.438268], [1.338779, 1.342792, 15.013318], [4.020279, 1.338708, 7.711832], [4.020279, 1.338708, 15.286882], [1.342721, 4.024292, 46.221727], [1.342721, 4.024292, 7.438268], [1.342721, 4.024292, 15.013318], [4.024221, 4.020208, 7.711832], [4.024221, 4.020208, 15.286882], [0.189403, 0.000193, 1.893763], [0.189403, 0.000193, 9.468813], [0.189403, 0.000193, 17.043863], [2.492097, 2.681693, 1.893763], [2.492097, 2.681693, 9.468813], [2.492097, 2.681693, 17.043863], [1.338779, 1.342792, 3.924307], [1.338779, 1.342792, 11.499357], [1.338779, 1.342792, 19.074407], [4.020279, 1.338708, 3.650743], [4.020279, 1.338708, 11.225793], [4.020279, 1.338708, 18.800843], [1.342721, 4.024292, 3.924307], [1.342721, 4.024292, 11.499357], [1.342721, 4.024292, 19.074407], [4.024221, 4.020208, 3.650743], [4.024221, 4.020208, 11.225793], [4.024221, 4.020208, 18.800843], [5.173597, 5.362807, 5.681288], [5.173597, 5.362807, 13.256338], [2.870903, 2.681307, 5.681288], [2.870903, 2.681307, 13.256338], [2.870903, 2.681307, 20.831388], [0.0, 0.0, -0.0], [0.0, 0.0, 7.57505], [0.0, 0.0, 15.1501], [2.6815, 2.6815, 7.57505], [2.6815, 2.6815, 15.1501], [0.0, 0.0, 3.787525], [0.0, 0.0, 11.362575], [0.0, 0.0, 18.937625], [2.6815, 2.6815, 3.787525], [2.6815, 2.6815, 11.362575], [2.6815, 2.6815, 18.937625], [2.685952, 5.361973, 1.893763], [2.685952, 5.361973, 9.468813], [2.685952, 5.361973, 17.043863], [5.358548, 2.680473, 1.893763], [5.358548, 2.680473, 9.468813], [5.358548, 2.680473, 17.043863], [2.677048, 0.001027, 5.681288], [2.677048, 0.001027, 13.256338], [0.004452, 2.682527, 5.681288], [0.004452, 2.682527, 13.256338], [0.004452, 2.682527, 20.831388], [1.099922, 1.577782, 22.430075], [1.099922, 1.577782, 30.284574], [1.099922, 1.577782, 38.139073], [3.716019, 1.040923, 23.034949], [3.716019, 1.040923, 30.889448], [3.716019, 1.040923, 38.743947], [3.716019, 1.040923, 0.239937], [1.646981, 4.322077, 22.555075], [1.646981, 4.322077, 30.409574], [1.646981, 4.322077, 38.264073], [4.263078, 3.785218, 23.159949], [4.263078, 3.785218, 31.014448], [4.263078, 3.785218, 38.868947], [4.263078, 3.785218, 0.364937], [0.404504, 0.141575, 24.758637], [0.404504, 0.141575, 32.613136], [0.404504, 0.141575, 40.467635], [2.302425, 2.722121, 24.758637], [2.302425, 2.722121, 32.613136], [2.302425, 2.722121, 40.467635], [1.099922, 1.577782, 27.087198], [1.099922, 1.577782, 34.941697], [1.099922, 1.577782, 42.796196], [3.716019, 1.040923, 26.482324], [3.716019, 1.040923, 34.336823], [3.716019, 1.040923, 42.191322], [1.646981, 4.322077, 26.962198], [1.646981, 4.322077, 34.816697], [1.646981, 4.322077, 42.671196], [4.263078, 3.785218, 26.357324], [4.263078, 3.785218, 34.211823], [4.263078, 3.785218, 42.066322], [4.958496, 5.221425, 20.831387], [4.958496, 5.221425, 28.685886], [4.958496, 5.221425, 36.540385], [4.958496, 5.221425, 44.394884], [3.060575, 2.640879, 28.685886], [3.060575, 2.640879, 36.540385], [3.060575, 2.640879, 44.394884], [0.0, 0.0, 22.795012], [0.0, 0.0, 30.649511], [0.0, 0.0, 38.50401], [2.6815, 2.6815, 22.795012], [2.6815, 2.6815, 30.649511], [2.6815, 2.6815, 38.50401], [2.6815, 2.6815, 0.0], [0.0, 0.0, 26.722261], [0.0, 0.0, 34.57676], [0.0, 0.0, 42.431259], [2.6815, 2.6815, 26.722261], [2.6815, 2.6815, 34.57676], [2.6815, 2.6815, 42.431259], [2.711306, 5.19162, 24.758637], [2.711306, 5.19162, 32.613136], [2.711306, 5.19162, 40.467635], [0.003077, 2.550003, 24.758637], [0.003077, 2.550003, 32.613136], [0.003077, 2.550003, 40.467635], [2.651694, 0.17138, 20.831387], [2.651694, 0.17138, 28.685886], [2.651694, 0.17138, 36.540385], [2.651694, 0.17138, 44.394884], [5.359923, 2.812997, 28.685886], [5.359923, 2.812997, 36.540385], [5.359923, 2.812997, 44.394884]]}, "structure_after_relaxing_A": {"symbols": ["O", "O", "O", "O", "O", "O", "O", "O", "O", "O", "O", "O", "O", "O", "O", "O", "O", "O", "O", "O", "O", "O", "O", "O", "O", "O", "O", "O", "O", "O", "O", "O", "O", "Al", "Al", "Al", "Al", "Al", "Al", "Al", "Al", "Al", "Al", "Al", "La", "La", "La", "La", "La", "La", "La", "La", "La", "La", "La", "O", "O", "O", "O", "O", "O", "O", "O", "O", "O", "O", "O", "O", "O", "O", "O", "O", "O", "O", "O", "O", "O", "O", "O", "O", "O", "O", "O", "O", "O", "O", "O", "O", "O", "O", "O", "O", "O", "O", "Sb", "Sb", "Sb", "Sb", "Sb", "Sb", "Sb", "Sb", "Sb", "Sb", "Sb", "Sb", "Sb", "Na", "Na", "Na", "Ag", "Ag", "Ag", "Na", "Na", "Na", "Na", "Ag", "Ag", "Ag"], "cell": [[5.363, 0.0, 0.0], [0.0, 5.363, 0.0], [0.0, 0.0, 46.358509]], "positions": [[1.465653, 1.154179, 46.221072], [1.338779, 1.342792, 7.438268], [1.338712, 1.343276, 15.005946], [4.020279, 1.338708, 7.711832], [4.02032, 1.340408, 15.27096], [1.214827, 3.916333, 46.300602], [1.342721, 4.024292, 7.438268], [1.33761, 4.020671, 14.995964], [4.024221, 4.020208, 7.711832], [4.018165, 4.02702, 15.261728], [0.192548, 0.013325, 1.905558], [0.189403, 0.000193, 9.468813], [0.181155, -0.012973, 17.022527], [2.486675, 2.641662, 1.903143], [2.492097, 2.681693, 9.468813], [2.507001, 2.695914, 17.022518], [1.30855, 1.377648, 3.946638], [1.338779, 1.342792, 11.499357], [1.321633, 1.362459, 19.00714], [3.98063, 1.309126, 3.684519], [4.020279, 1.338708, 11.225793], [4.056474, 1.376122, 18.764426], [1.376126, 4.046677, 3.92432], [1.342721, 4.024292, 11.499357], [1.329058, 4.012629, 19.039555], [4.046681, 3.980613, 3.663947], [4.024221, 4.020208, 11.225793], [4.042123, 4.006406, 18.787559], [5.176393, 5.35197, 5.683332], [5.173597, 5.362807, 13.256338], [2.868056, 2.685931, 5.69786], [2.870903, 2.681307, 13.256338], [2.912156, 2.575981, 20.886492], [-0.014781, -0.009899, -0.16276], [0.0, 0.0, 7.57505], [-0.002809, -0.000249, 15.141617], [2.6815, 2.6815, 7.57505], [2.684677, 2.684206, 15.141293], [-0.006402, 0.001445, 3.788431], [0.0, 0.0, 11.362575], [0.006882, 0.013299, 18.905754], [2.684529, 2.676264, 3.835929], [2.6815, 2.6815, 11.362575], [2.678978, 2.677894, 18.903038], [2.651575, 5.365393, 1.929594], [2.685952, 5.361973, 9.468813], [2.688971, 5.363424, 17.074794], [5.354986, 2.687726, 1.936102], [5.358548, 2.680473, 9.468813], [5.36696, 2.685231, 16.990042], [2.678268, 0.003396, 5.700492], [2.677048, 0.001027, 13.256338], [0.003878, 2.686883, 5.702578], [0.004452, 2.682527, 13.256338], [0.005291, 2.721585, 20.575634], [1.024463, 1.628539, 22.583959], [1.099922, 1.577782, 30.284574], [1.102646, 1.570289, 38.119339], [3.690131, 0.995216, 23.133829], [3.716019, 1.040923, 30.889448], [3.71239, 1.03973, 38.729192], [4.127306, 1.378834, 0.227558], [1.613733, 4.277063, 22.492798], [1.646981, 4.322077, 30.409574], [1.640883, 4.317459, 38.247453], [4.348009, 3.670019, 22.97395], [4.263078, 3.785218, 31.014448], [4.258683, 3.784107, 38.856886], [3.952754, 4.107527, 0.258014], [0.400448, 0.066223, 24.779543], [0.404504, 0.141575, 32.613136], [0.401646, 0.14707, 40.464722], [2.323954, 2.80502, 24.778305], [2.302425, 2.722121, 32.613136], [2.286479, 2.717679, 40.42883], [1.09388, 1.58551, 27.066267], [1.099922, 1.577782, 34.941697], [1.093768, 1.60107, 42.784055], [3.718502, 1.048367, 26.477683], [3.716019, 1.040923, 34.336823], [3.70638, 1.035418, 42.167328], [1.648551, 4.327274, 27.001558], [1.646981, 4.322077, 34.816697], [1.656832, 4.32216, 42.622226], [4.266663, 3.783287, 26.383866], [4.263078, 3.785218, 34.211823], [4.265922, 3.778025, 42.047572], [5.073667, 5.370904, 20.891075], [4.949561, 5.232181, 28.68991], [4.958496, 5.221425, 36.540385], [5.030432, 5.262895, 44.375831], [3.065225, 2.626369, 28.689938], [3.060575, 2.640879, 36.540385], [3.068742, 2.694719, 44.314521], [-0.008658, -0.014452, 22.828779], [0.0, 0.0, 30.649511], [0.000231, 0.000149, 38.510457], [2.67759, 2.647856, 22.826542], [2.6815, 2.6815, 30.649511], [2.678293, 2.680305, 38.488302], [2.689607, 2.660979, -0.151257], [-0.002578, -0.001708, 26.741746], [0.0, 0.0, 34.57676], [-0.005039, -0.005089, 42.451102], [2.682295, 2.687267, 26.740984], [2.6815, 2.6815, 34.57676], [2.678021, 2.677312, 42.363044], [2.685175, 5.185742, 24.818473], [2.711306, 5.19162, 32.613136], [2.708061, 5.191153, 40.455124], [-0.008157, 2.547476, 24.793013], [0.003077, 2.550003, 32.613136], [-0.012164, 2.538749, 40.454938], [2.690115, 0.028276, 20.567883], [2.652724, 0.179321, 28.709587], [2.651694, 0.17138, 36.540385], [2.677527, 0.06407, 44.371152], [5.365164, 2.814413, 28.697804], [5.359923, 2.812997, 36.540385], [5.411508, 2.749131, 44.455453]]}}, "run_times": ["r²SCAN relaxation of a strained layer in the DFT code, 4 runs (20 atoms): 16 to 56 s each on 16 vCPUs (AMD EPYC, Intel Xeon).", "r²SCAN bands and permittivity of a strained layer in the DFT code, 2 runs (20 atoms): 68 to 131 s each on 16 vCPUs (AMD EPYC).", "r²SCAN, HSE06, dielectric-dependent hybrid and spin–orbit levels of a strained layer in the DFT code, 2 runs (20 atoms): 96 to 105 s each on 16 vCPUs (AMD EPYC).", "r²SCAN relaxation of the superlattice (120 atoms): 192 s on 16 vCPUs (AMD EPYC)."]}